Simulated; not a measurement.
{"formula": "Ni7AlSi2", "space_group": "I4/mmm", "property": "orbital make-up of the electronic states", "method": {"name": "r²SCAN, with Löwdin's projections of the states", "program": "our DFT code", "known_error": "In our tests on 61 crystals, our DFT code and VASP agreed within 0.05 eV on a centre and 1 point on a share nine times in ten, but another choice of orbitals often changes a share by 10 to 60% of itself, and typically moves a centre by 0.1 eV, or by 0.3 for an early metal's d and 0.7 for a metal's p."}, "notes": ["Our DFT code projects the states on free atoms' orbitals, made orthogonal by Löwdin's method, and our own script averages over energy, so counts and shares are approximate.", "A shell's centre is the mean energy of the middle 80% of its filled states, over all its element's atoms, and its marks are the means around their 10% and 90% points. Its count includes its share of the bonds, so a formally empty shell has one too.", "Energies are from the Fermi level, and states are counted down to −12 eV, or −17 for Al 3p and Si 3p. A shell may have gaps between its marks, so its centre is a mean and needn't be a level. Weight in a distant band can pull a mark far out, and the centre too.", "Densities of states are of both spins, and are converged to about 5%, except beside narrow peaks and in dips. Those at the Fermi level are averaged over about 0.1 eV, so beside a steep edge they take in its tail.", "The rest of the states lies in shells that aren't named, such as most elements' outer s, or in no orbital, as between the atoms. Most metals' empty p shells aren't projected on, so their neighbours' counts and shares take in part of that weight."], "values": {"filled_shells": {"Ni 3d": {"electrons_per_atom": 8.9, "centre_eV": -2.17, "lower_mark_eV": -4.0, "upper_mark_eV": -0.8}, "Al 3p": {"electrons_per_atom": 2.5, "centre_eV": -3.99, "lower_mark_eV": -7.0, "upper_mark_eV": -1.6}, "Si 3p": {"electrons_per_atom": 3.1, "centre_eV": -4.47, "lower_mark_eV": -6.4, "upper_mark_eV": -1.6}}, "states_at_the_fermi_level_per_eV_per_atom": 0.36, "mean_states_per_eV_per_atom_in_ranges_from_the_fermi_level": {"−1.5 to 0 eV": 1.36, "−0.3 to 0 eV": 0.36, "0 to 0.3 eV": 0.4, "0 to 1.5 eV": 0.4}, "shares_at_the_fermi_level_percent": {"Ni 3d": 68, "Si 3p": 13, "Al 3p": 6, "the rest": 13}, "states_at_the_fermi_level_per_eV_per_atom_of_its_element": {"Ni 3d": 0.35, "Al 3p": 0.2, "Si 3p": 0.24}}, "structure": {"cell": {"a": 3.656, "c": 17.44}, "sites": [["Ni", "2a", 0, 0, 0], ["Ni", "4d", 0, 0.5, 0.25], ["Ni", "8g", 0, 0.5, 0.0972], ["Al", "2b", 0, 0, 0.5], ["Si", "4e", 0, 0, 0.1716]], "relaxed_in": "r²SCAN", "starting_structure": "a calculated one from the Alexandria database"}, "ground_state": {"method": "r²SCAN", "program": "our DFT code", "energy_above_hull_meV_per_atom": 85, "magnetic_order": "none"}, "notes_on_the_results": {"notes": ["Within 1.5 eV of the Fermi level the density of states, per eV and atom and averaged over about 0.1 eV, is highest (2.50) at the lower end of that range. Within 1.5 eV of the Fermi level it is lowest (0.35) at +1.40 eV."]}, "run_times": {"this_property": ["Our DFT code, r²SCAN single point with density of states (10 atoms, 10×10×10 k-mesh, 18×18×18 k-mesh for the density of states): 25 s on 16 vCPUs (AMD EPYC)."]}}